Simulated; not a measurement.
{"property": "formation energy and charge levels of a defect in a 2D semiconductor or insulator", "host": "monolayer HfS₂ (1T)", "formula": "HfS2", "defect": "Ta on a site of Hf", "symbol": "Ta_Hf", "series": ["Atoms on a site of Hf, in monolayer HfS₂, with what is put in changing", "Monolayers with Ta on the site of a cation, with the host changing"], "method": "Plane-wave PAW DFT in our DFT code, on a free-standing monolayer that repeats only in its plane, with no symmetry and no vibrations. r²SCAN+rVV10 made 43 rough relaxations in a cell of 36 sites at one k-point, from different sites, remade bonds, random moves and net spins, and from the lowest neutral shapes among 120 relaxations in the learned potential PET-MAD and in another. r²SCAN+rVV10 relaxed the lowest few at each charge in the main cell of 108 sites at Γ, and HSE06, which has no dispersion here, relaxed the lowest few of those, and each charge's shape at the next. r²SCAN+rVV10 also tried HSE06's lowest. rev-vdW-DF2 relaxed only r²SCAN+rVV10's lowest, or failing that HSE06's. Each of these three functionals has its own lattice, which is held. Forces were brought under 0.025 eV/Å. The charges from −2 to +2 were tried. The screened hybrid is a single point on HSE06's structure. It is r²SCAN with a share of exact exchange that follows the sheet's calculated screening, from 10% at short range to 100% at long range. Spin–orbit coupling is only in the values that name it, which are single points with any moment along the normal. Each listed charge's lowest state in the main cell was tested by our DFT code's search for lower electronic states. A charged cell is corrected to a lone defect by our own form of the dielectric-slab correction (after Komsa and others, Phys. Rev. X 4, 031044), with r²SCAN+rVV10's static polarisabilities and the far atoms' potentials.", "lab_check_and_known_error": "This kind missed its lab check for levels, sites and ionisation energies, and passed it for the type of doping. The levels were measured by tunnelling in Mo and W dichalcogenides on substrates, while these sheets are free, and are themselves uncertain by 0.1 to 0.35 eV. With spin–orbit shifts added, HSE06's one-electron levels missed 21 measured depths by 0.30 eV on average (14% of the gap, against a mark of 10%), mostly by being shallower, and ordered 87% of clearly different pairs rightly. Its charge transition levels missed 12 by 0.29 eV (15%), the screened hybrid's by 0.27 (14%), and both ordered only 55% rightly. HSE06 had the measured type of doping in 24 of 26 cases, and the site, shape or spin in 10 of 14, some of them measured on thicker crystals, and two hosts' ionisation energies missed by 3% on average. Before doubtful measurements were set aside those were 25 of 29, 10 of 15 and, for three hosts, 6%. No formation energy was checked against a measurement. In r²SCAN+rVV10, and mostly in Mo and W dichalcogenides, a cell about twice as large moved formation energies and levels by 0.02 eV on average (under 1% of the mean energy or gap), though a shallow carrier's can move by 0.2. In that functional VASP repeated 49 formation energies to 0.02 eV on average (0.7% of their mean size), and 99 levels to under 0.01 eV (0.3% of the gap). In 59 cases from across this kind, a search with three times the starts found an HSE06 state that was over 0.1 eV lower (4% of a typical gap) at 10 of 195 charges, by up to 0.85 eV, though at none in a Mo or W dichalcogenide.", "definitions": "A defect counts as named while its guests stay near their sites and no other atom leaves its own by most of a bond. Other defects of the same atoms, such as swaps, weren't searched in full. Charge transition levels are thermodynamic, between the lowest shapes and spins found at each charge, and include the weakly screened energy of charging a sheet in vacuum. Of the band gaps, only the screened hybrid's and G₀W₀'s have that energy too, so a level just beyond another method's edge (a negative depth) can be inside a free sheet's gap. The screened hybrid's depths can be a few tenths of an eV too large, as its gap is mostly wider than G₀W₀'s and lacks spin–orbit coupling. A substrate or a dielectric would narrow the gap, and make donors and acceptors shallower. A carrier spreads over the cell if its mean weight on the outer half of the atoms is over 60% of that on all. A charge that is only such a carrier isn't counted, and a method that doesn't hold a charge has no value for its levels. A defect that is positive at mid-gap acts as a donor, and one that is negative as an acceptor, while a neutral one may still be a deep trap. There two charges are given where a level lies within 0.1 eV, and a neutral defect's spread carrier counts as given up. The screening length is 2π times the in-plane polarisability. One-electron levels are Kohn–Sham eigenvalues above that method's valence band, aligned by the far atoms with no charge correction. They're among the ten bands on either side of the last filled one, less those that spread over the cell. Without spin or spin–orbit coupling each holds two electrons. HSE06's solid reservoirs have r²SCAN+rVV10's cells, which are scaled to its own minimum unless they hold layers, chains or molecules. In a limit that is rich in one of the host's elements, the monolayer sets the other's, and no further compound is considered. A method in which the monolayer is unstable against its elements has no such limits. Heights count from the bent sheet, and nearest atoms are in Å from the defect's middle, with z along the normal. Moments are Hirshfeld's. A small v is a vacancy.", "notes": ["At the charge +2, r²SCAN+rVV10 didn't hold a further hole at the defect.", "In HSE06 the charge -1 is stable over less than 0.15 eV, which is within the method's error.", "In the screened hybrid the charge -2 is stable over less than 0.15 eV, which is within the method's error."], "host_values": {"lattice_constants_Å": {"HSE06": [3.649], "r²SCAN+rVV10": [3.633], "rev-vdW-DF2": [3.629]}, "bonds_in_HSE06_Å": {"Hf–S": [2.55]}, "band_gap_eV": {"HSE06": 2.18, "screened hybrid": 3.05, "r²SCAN+rVV10": 1.63, "rev-vdW-DF2": 1.22, "r²SCAN+rVV10 with spin–orbit coupling": 1.56, "G₀W₀ from r²SCAN, on HSE06's structure": 3.04}, "valence_band_from_the_vacuum_eV": {"HSE06": -7.06, "screened hybrid": -7.5, "r²SCAN+rVV10": -6.71, "rev-vdW-DF2": -6.52, "r²SCAN+rVV10 with spin–orbit coupling": -6.64}, "static_screening_length_in_r²SCAN+rVV10_Å": 101.8, "carriers_trapped_by_the_perfect_sheet": {"about": "In the same cells and methods, the sheet with no defect was searched for a pair of holes or of electrons that traps itself, from joined atoms and broken bonds, and in HSE06 for a single carrier, from a few distortions. A positive depth means that they are lower trapped than in the band, and a negative one that the state is metastable. No barrier to trapping was calculated, and none of this was checked against a measurement.", "states": [{"carriers": "two holes", "structure_in_HSE06": "Of the host's atoms, these have drawn together: S–S from 3.65 to 2.09 Å. Of the host's atoms, these have drawn apart: Hf–S from 2.55 to 3.66 Å (×2). The sheet bends by 0.2 Å across the cell.", "transition": "(+2/0)", "above_the_valence_band_eV": {"HSE06": -0.27, "screened hybrid": 0.06, "r²SCAN+rVV10": -0.7}}]}, "formation_energy_eV_per_formula_unit": {"HSE06": -5.32, "r²SCAN+rVV10": -5.21, "rev-vdW-DF2": -4.72}}, "formation_energy_when_neutral_eV": {"from bcc Ta and hcp Hf": {"HSE06": 2.4, "r²SCAN+rVV10": 2.43, "rev-vdW-DF2": 2.16}, "on the two limits": "They are lower bounds, since a guest's own compounds with the host's elements may form first, which can raise them by several eV.", "Hf-rich, with Ta from bcc Ta": {"HSE06": 2.4, "r²SCAN+rVV10": 2.43, "rev-vdW-DF2": 2.16}, "S-rich, with Ta from bcc Ta": {"HSE06": -2.92, "r²SCAN+rVV10": -2.78, "rev-vdW-DF2": -2.55}}, "charge_with_the_Fermi_level_at_mid_gap": {"HSE06": "+1", "screened hybrid": "+1", "r²SCAN+rVV10": "+1", "rev-vdW-DF2": "+1"}, "charges_stable_within_the_gap": {"HSE06": [1, 0, -1], "screened hybrid": [1, 0, -1, -2]}, "charge_transition_levels": [{"transition": "(+1/0)", "from_the_vacuum_eV": {"HSE06": -5.57, "screened hybrid": -5.6, "r²SCAN+rVV10": -5.56, "rev-vdW-DF2": -5.66, "r²SCAN+rVV10 with spin–orbit coupling": -5.55}, "above_the_valence_band_eV": {"HSE06": 1.49, "screened hybrid": 1.9, "r²SCAN+rVV10": 1.15, "rev-vdW-DF2": 0.86, "r²SCAN+rVV10 with spin–orbit coupling": 1.09}, "below_the_conduction_band_eV": {"HSE06": 0.69, "screened hybrid": 1.16, "r²SCAN+rVV10": 0.47, "rev-vdW-DF2": 0.37, "r²SCAN+rVV10 with spin–orbit coupling": 0.48}}, {"transition": "(0/-1)", "caution": "Some of these results are doubtful; see the notes after them.", "from_the_vacuum_eV": {"HSE06": -5.01, "screened hybrid": -5.03, "r²SCAN+rVV10": -5.07, "rev-vdW-DF2": -5.23, "r²SCAN+rVV10 with spin–orbit coupling": -5.06}, "above_the_valence_band_eV": {"HSE06": 2.05, "screened hybrid": 2.47, "r²SCAN+rVV10": 1.64, "rev-vdW-DF2": 1.29, "r²SCAN+rVV10 with spin–orbit coupling": 1.58}, "below_the_conduction_band_eV": {"HSE06": 0.13, "screened hybrid": 0.59, "r²SCAN+rVV10": -0.01, "rev-vdW-DF2": -0.07, "r²SCAN+rVV10 with spin–orbit coupling": -0.01}, "notes_on_the_results": {"caution": ["The defect overlaps its images, so this value depends on the cell's size. In r²SCAN+rVV10 it moves by +0.17 eV from Γ to the zone's boundary."]}}, {"transition": "(-1/-2)", "from_the_vacuum_eV": {"HSE06": -4.5, "screened hybrid": -4.49, "r²SCAN+rVV10": -4.64, "rev-vdW-DF2": -4.83, "r²SCAN+rVV10 with spin–orbit coupling": -4.63}, "above_the_valence_band_eV": {"HSE06": 2.56, "screened hybrid": 3.0, "r²SCAN+rVV10": 2.07, "rev-vdW-DF2": 1.69, "r²SCAN+rVV10 with spin–orbit coupling": 2.01}, "below_the_conduction_band_eV": {"HSE06": -0.38, "screened hybrid": 0.05, "r²SCAN+rVV10": -0.44, "rev-vdW-DF2": -0.47, "r²SCAN+rVV10 with spin–orbit coupling": -0.45}}], "agreement_of_the_methods": "HSE06, r²SCAN+rVV10 and rev-vdW-DF2 agree on the sign of the formation energy from the elements, and span 0.27 eV, or 11% of the largest. HSE06, screened hybrid, r²SCAN+rVV10 and rev-vdW-DF2 agree on its charge at mid-gap. From the vacuum, the 4 functionals' (+1/0) levels span 0.10 eV, or 5% of HSE06's gap. From the vacuum, the 4 functionals' (0/-1) levels span 0.22 eV, or 10% of HSE06's gap. From the vacuum, the 4 functionals' (-1/-2) levels span 0.34 eV, or 16% of HSE06's gap.", "states": [{"charge": 1, "method": "HSE06", "net_spin_μB": 0, "structure": "One Ta lies on a site of Hf, with 6 S at 2.45 (×2), 2.46 (×3) and 2.48 Å and 6 Hf at 3.67 Å.", "Bader_charges_e": ["Ta +2.33"], "one_electron_levels_in_the_gap_eV": {"HSE06": ["1.98: empty, 41% on S, 36% on Hf, 23% on Ta", "2.02 (×2): empty, 41% on S, 36% on Hf, 23% on Ta"], "r²SCAN+rVV10 with spin–orbit coupling": ["1.33 (×2): empty", "1.38 (×2): empty", "1.45 (×2): empty"]}, "charge_correction_eV": 0.47, "nearest_atoms": ["Ta 0.00 0.00 -0.01", "S -0.01 -2.00 -1.41", "S 1.74 1.02 -1.41", "S 1.73 -0.99 1.42", "S -0.01 2.02 1.41", "S -1.75 -0.99 1.41", "S -1.75 1.02 -1.41", "Hf 1.83 -3.17 0.01", "Hf -1.84 3.18 0.01", "Hf 3.66 0.01 0.01", "Hf 1.82 3.19 0.01", "Hf -1.85 -3.16 0.01", "Hf -3.67 0.01 0.00"]}, {"charge": 0, "method": "HSE06", "net_spin_μB": 1, "structure": "One Ta lies on a site of Hf, with 6 S at 2.46 (×2) and 2.51 (×4) Å and 6 Hf at 3.56 (×2) and 3.65 (×4) Å.", "largest_moments_μB": ["Ta 0.55", "Hf 0.07", "Hf 0.07"], "Bader_charges_e": ["Ta +2.11"], "one_electron_levels_in_the_gap_eV": {"HSE06": ["1.28: up, filled, 43% on Ta, 39% on S, 19% on Hf", "2.09 (×2): up, empty, 44% on Hf, 41% on S, 15% on Ta"], "r²SCAN+rVV10 with spin–orbit coupling": ["1.17: filled", "1.45 (×2): empty", "1.50: empty"]}, "nearest_atoms": ["Ta 0.00 0.00 0.00", "S 1.76 -1.01 1.39", "S -1.76 1.02 -1.39", "S 1.78 1.02 -1.45", "S 0.01 -2.04 -1.46", "S -1.78 -1.01 1.46", "S -0.01 2.05 1.46", "Hf -1.78 -3.08 0.00", "Hf 1.78 3.09 0.00", "Hf -1.82 3.16 0.04", "Hf 1.82 -3.16 -0.04", "Hf 3.65 0.01 -0.04", "Hf -3.65 0.00 0.04"]}, {"charge": -1, "method": "HSE06", "net_spin_μB": 2, "structure": "One Ta lies on a site of Hf, with 6 S at 2.51 (×4) and 2.56 (×2) Å and 6 Hf at 3.54 (×4) and 3.63 (×2) Å.", "largest_moments_μB": ["Ta 0.94", "Hf 0.10", "Hf 0.09", "Hf 0.09", "Hf 0.09", "S 0.08", "S 0.08"], "Bader_charges_e": ["Ta +1.94"], "one_electron_levels_in_the_gap_eV": {"HSE06": ["1.48 (×2): up, filled, 38% on S, 38% on Ta, 24% on Hf", "2.12: up, empty, 48% on Hf, 42% on S, 10% on Ta"], "r²SCAN+rVV10 with spin–orbit coupling": ["1.25: filled", "1.29: filled", "1.47: empty"]}, "charge_correction_eV": 0.46, "nearest_atoms": ["Ta 0.00 0.00 0.00", "S 0.02 -2.06 -1.43", "S -1.77 1.05 -1.44", "S 1.77 -1.04 1.45", "S -0.02 2.07 1.44", "S 1.79 1.04 -1.50", "S -1.79 -1.03 1.51", "Hf -1.77 -3.06 0.04", "Hf 3.54 0.00 -0.03", "Hf -3.54 0.01 0.03", "Hf 1.77 3.07 -0.04", "Hf -1.81 3.14 0.00", "Hf 1.82 -3.14 0.01"]}, {"charge": -2, "method": "HSE06", "net_spin_μB": 3, "structure": "One Ta lies on a site of Hf, with 6 S at 2.54 Å and 6 Hf at 3.53 (×5) and 3.54 Å.", "largest_moments_μB": ["Ta 1.16", "Hf 0.13", "Hf 0.13", "Hf 0.13", "Hf 0.13", "Hf 0.13", "Hf 0.12"], "Bader_charges_e": ["Ta +1.83"], "one_electron_levels_in_the_gap_eV": {"HSE06": ["1.63 (×2): up, filled, 39% on S, 32% on Ta, 29% on Hf", "1.71: up, filled, 39% on S, 31% on Hf, 31% on Ta"], "r²SCAN+rVV10 with spin–orbit coupling": ["1.31: filled", "1.35 (×2): filled"]}, "charge_correction_eV": 1.88, "nearest_atoms": ["Ta 0.00 0.00 0.00", "S 0.00 2.07 1.48", "S 1.79 -1.03 1.49", "S 0.00 -2.06 -1.49", "S -1.79 -1.03 1.48", "S -1.79 1.04 -1.48", "S 1.79 1.04 -1.49", "Hf 1.76 -3.05 0.00", "Hf -1.77 -3.05 0.00", "Hf 3.53 0.01 0.00", "Hf 1.76 3.06 0.00", "Hf -3.53 0.01 0.00", "Hf -1.77 3.06 0.00"], "next_states_found": [{"higher_by_eV": {"HSE06": 0.14}, "net_spin_μB": 1, "structure": "One Ta lies on a site of Hf, with 6 S at 2.53 Å and 6 Hf at 3.54 (×4) and 3.56 (×2) Å."}]}], "run_times": ["r²SCAN+rVV10 single point in our DFT code (36 atoms): 14 s on 4 vCPUs (AMD EPYC).", "r²SCAN+rVV10 rough relaxations of the search, up to eight in turn, in our DFT code, 12 runs (36 atoms): 59 to 1,248 s each on 4 vCPUs (AMD EPYC, Intel Xeon).", "relaxations with a learned potential, and not DFT (36 atoms): 10 s on one shared H100.", "relaxations with the learned potential PET-MAD, and not DFT (36 atoms): 70 s on 16 vCPUs (AMD EPYC).", "r²SCAN+rVV10 single point in our DFT code, 6 runs (108 atoms): 43 to 164 s each on 16 vCPUs (AMD EPYC).", "r²SCAN+rVV10 relaxation in our DFT code, 7 runs (108 atoms): 78 to 247 s each on 16 vCPUs (AMD EPYC).", "HSE06 single point in our DFT code (108 atoms): 17 s on one H200.", "HSE06 relaxation in our DFT code, 3 runs (108 atoms): 210 to 758 s each on 16 vCPUs (AMD EPYC).", "HSE06 relaxation in our DFT code, 2 runs (108 atoms): 18 to 31 s each on one H200.", "HSE06 search for a lower electronic state in our DFT code, 3 runs (108 atoms): 35 to 56 s each on one H200.", "r²SCAN+rVV10 search for a lower electronic state in our DFT code, 5 runs (108 atoms): 282 to 1,347 s each on 16 vCPUs (AMD EPYC).", "screened hybrid single point in our DFT code (108 atoms): 38 s on one H200.", "screened hybrid single point with a search for a lower electronic state in our DFT code, 4 runs (108 atoms): 49 to 130 s each on one H200.", "rev-vdW-DF2 single point in our DFT code (108 atoms): 30 s on 16 vCPUs (AMD EPYC).", "rev-vdW-DF2 relaxation with a search for a lower electronic state in our DFT code, 4 runs (108 atoms): 101 to 607 s each on 16 vCPUs (AMD EPYC, Intel Xeon).", "r²SCAN+rVV10 spin–orbit single point in our DFT code (108 atoms): 22 s on one H100.", "r²SCAN+rVV10 spin–orbit single point with a search for a lower electronic state in our DFT code, 3 runs (108 atoms): 19 to 36 s each on one H200.", "HSE06 search for a lower electronic state in our DFT code (108 atoms): 56 s on one H100.", "r²SCAN+rVV10 spin–orbit single point with a search for a lower electronic state in our DFT code (108 atoms): 42 s on one H100."]}